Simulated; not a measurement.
{"material": "amorphous SiO₂/largely crystalline HfO₂ with an oxide layer of 75% Gd and 25% Be", "family": "dipole layers between amorphous silica and largely crystalline hafnia", "design": {"dopant": "Be", "codopant": "Gd", "share": 75}, "added_cations_1e14_per_cm2": {"Be": 1.81, "Gd": 5.44}, "method": "Learned potentials made this structure. NEP89 quenched the two films, and PET-MAD relaxed them, and then, with every mass set to 25 u, melted the middle of the stack at 5000 K, held it at 3200 K for 4.5 ps, cooled it to 1400 K in 9 ps and then to 100 K, and relaxed it. r²SCAN in VASP at 420 eV (PAW, Γ point, dipole correction) then relaxed it for up to 12 steps, towards 0.12 eV/Å. Atoms tagged 0 stayed where the potentials put them, and those tagged 2 moved as one body. A threshold shift is the vacuum step of a blank, which is the same stack with a layer of HfO₂, less this stack's. The learned potential is poor for open 4f shells, so it melted Y in place of Gd, and only the DFT relaxation tells the two apart. There Gd is trivalent, with its 4f electrons held in the core, so their levels are left out of the gap. Our DFT code has no PAW file of Eu, Gd or Yb with 4f in the core, so VASP calculated these cells. The undoped ones are our DFT code's.", "check_against_measurements": "This method missed its check: for six elements, differences between mean shifts were 0.32 V off, where 0.25 was allowed and predicting no change gives 0.44. That supports a large change's direction, and not its size. The other quantities are unchecked. No measured shift was compared for Be. Measured with Gd alone, in other stacks: about −0.35 V from a cap of unknown dose, though +0.11 V without the gate's silicon overlayer (Caraveo-Frescas et al., Applied Physics Letters, 2012).", "limits": "There is no silicon channel, gate metal or fixed charge, and the layer was put at the interface by hand. The potentials have no explicit long-range electrostatics. PET-MAD's energies favour large dipoles more than r²SCAN's do, so it probably exaggerates differences between layers. The slab's free faces can set its gap. The melt's height is fixed by an assumed volume for each oxide, which the added thickness mostly repeats.", "note": "This is one small glass. Its step scatters from glass to glass by 0.6 to 1.2 V, depending on the layer, so only the mean of many is a prediction. A state's shares are of its weight inside VASP's PAW spheres, and another division would give other shares.", "zero_of_the_shifts": "The blank only adds HfO₂ to HfO₂, which should shift nothing, yet its vacuum step lies 0.26 ± 0.05 V from that of the stack with no layer, for an unknown cause. So the zero of these shifts is unsure by about that much, and those from the blank were mostly more negative than the measured ones.", "threshold_shift_of_all_cells_V": {"mean": -0.339, "standard_error": 0.062, "cells": 125, "mean_from_the_stack_with_no_layer": -0.072}, "r2SCAN": {"vacuum_step_hafnia_less_silica_eV": -1.495, "slab_gap_eV": 4.127, "highest_filled_state_shares": {"O": 0.93, "Si": 0.0, "Hf": 0.0, "Gd": 0.06, "Be": 0.01}, "lowest_empty_state_shares": {"O": 0.15, "Si": 0.0, "Hf": 0.85, "Gd": 0.0, "Be": 0.0}, "threshold_shift_V": -0.195, "largest_force_left_eV_per_angstrom": 0.102, "dopants": {"Be": {"effective_coordination_number": 2.82, "oxygen_bond_angstrom": 1.531, "share_of_its_oxygens_on_Si": 0.67, "share_of_its_oxygens_on_Hf": 0.0}, "Gd": {"effective_coordination_number": 5.57, "oxygen_bond_angstrom": 2.294, "share_of_its_oxygens_on_Si": 0.56, "share_of_its_oxygens_on_Hf": 0.4}}, "Si_O_Si_bridges": 41, "oxygens_on_one_Si": 14, "O_O_bonds": 0}, "structure_from_the_learned_potentials": {"cell_angstrom": [10.5, 10.5, 29.0], "elements": "O O O O O O O O O Si O O Si Si O Si Si Si O O O O O O O Si O O O O O Si O O O O O O O O O O Si Si Si O Si O O O Si O O O Si Si O O Si Si Si O Si O Si Si O O Si O Si Si O Hf O O O O O O O Hf Hf O O O Hf Hf O Hf O O O Hf Hf O Hf O O O Hf O O O O O O Hf O O O O Hf O O Hf O Hf Hf O O O O Hf O Hf O O O O O Hf O Hf Hf O Hf Hf O Hf O Hf O O O O Gd O O O O Gd Gd O Be Gd O O O Gd Gd Be O", "tags": "1001000100101011101011011101100011011110001100100000001011101111101100002221211212211121211222111111121212112122211111221221121112222212212221221111111111111111111", "positions_angstrom": [[1.206, 2.115, 10.462], [7.977, 2.748, 6.997], [0.426, 9.484, 7.579], [0.696, 1.835, 13.186], [2.584, 2.646, 5.869], [4.185, 0.449, 6.33], [9.515, 9.741, 5.392], [2.366, 6.168, 12.624], [2.039, 4.202, 7.896], [7.746, 1.691, 8.192], [2.923, 0.171, 10.193], [6.371, 1.012, 7.736], [2.558, 1.623, 9.595], [0.568, 9.525, 5.953], [7.188, 4.038, 14.289], [5.436, 5.487, 9.644], [2.018, 4.928, 11.626], [9.56, 9.828, 8.367], [6.898, 9.47, 10.058], [1.297, 8.131, 5.455], [8.393, 5.986, 10.432], [3.781, 2.65, 9.759], [8.597, 4.931, 5.755], [8.257, 8.192, 11.895], [7.504, 2.1, 9.746], [0.402, 2.652, 11.779], [0.085, 3.268, 6.367], [3.042, 3.755, 11.967], [5.882, 7.068, 9.793], [8.351, 9.051, 7.611], [9.152, 0.88, 8.197], [5.559, 10.349, 6.988], [4.984, 2.648, 14.377], [9.37, 6.171, 13.079], [2.138, 6.81, 7.631], [9.314, 2.636, 11.528], [9.543, 9.383, 9.912], [6.758, 2.444, 12.265], [0.591, 4.27, 12.032], [9.245, 4.48, 8.339], [2.243, 1.184, 8.022], [7.773, 6.522, 7.706], [8.297, 6.572, 11.992], [3.4, 9.936, 11.528], [9.147, 3.828, 6.831], [1.614, 5.299, 5.573], [6.527, 2.6, 13.881], [8.038, 7.598, 5.37], [1.598, 0.23, 5.62], [6.657, 4.666, 8.966], [1.607, 3.85, 6.377], [4.051, 5.562, 8.889], [10.165, 6.702, 6.735], [6.602, 9.758, 5.849], [7.927, 1.877, 11.295], [1.216, 6.734, 6.296], [2.625, 1.666, 15.192], [6.799, 6.237, 12.746], [5.57, 8.671, 9.655], [2.69, 1.112, 6.452], [6.502, 5.499, 14.229], [1.832, 5.582, 10.129], [8.261, 9.447, 10.918], [4.452, 8.743, 10.874], [1.184, 2.263, 14.694], [8.066, 5.465, 8.887], [5.061, 4.872, 11.077], [8.246, 0.336, 11.721], [8.619, 6.443, 6.334], [5.19, 9.317, 8.22], [2.451, 5.576, 8.644], [8.099, 9.102, 6.0], [5.621, 3.958, 21.813], [4.151, 7.459, 23.2], [2.856, 2.212, 23.575], [4.27, 4.328, 17.607], [5.298, 9.208, 23.626], [7.014, 5.787, 19.993], [0.075, 1.861, 15.882], [8.151, 3.96, 21.623], [9.489, 2.443, 18.996], [6.738, 5.708, 22.104], [1.487, 2.211, 22.1], [1.668, 2.171, 19.917], [9.523, 5.55, 19.2], [1.95, 7.773, 17.909], [1.488, 9.21, 22.098], [0.849, 5.897, 17.71], [0.049, 2.208, 23.627], [0.532, 9.257, 18.517], [6.998, 6.399, 15.45], [2.857, 9.213, 23.573], [2.855, 5.714, 23.574], [4.151, 0.458, 23.203], [8.214, 3.936, 19.464], [4.753, 9.627, 16.434], [3.115, 3.931, 19.355], [1.875, 0.368, 18.012], [9.799, 0.275, 17.909], [7.138, 4.26, 17.878], [5.82, 9.13, 18.047], [2.901, 7.46, 21.616], [1.828, 9.165, 20.052], [5.296, 5.708, 23.626], [4.179, 2.222, 19.361], [8.106, 5.711, 23.579], [7.163, 2.141, 20.019], [3.168, 0.59, 19.584], [0.371, 3.961, 21.814], [7.177, 0.149, 17.724], [0.372, 7.461, 21.813], [0.05, 9.21, 23.626], [9.402, 7.46, 23.206], [8.771, 8.972, 15.509], [9.547, 9.19, 19.888], [5.721, 5.58, 18.31], [9.911, 7.656, 17.911], [8.584, 7.242, 16.27], [4.15, 3.958, 23.204], [8.151, 0.46, 21.621], [6.991, 9.235, 19.922], [8.108, 2.212, 23.581], [8.153, 7.459, 21.621], [0.626, 2.019, 17.983], [1.81, 5.846, 19.715], [6.739, 2.21, 22.106], [7.255, 7.462, 17.911], [4.302, 9.39, 19.363], [4.328, 5.617, 19.813], [2.901, 0.46, 21.617], [5.623, 0.46, 21.814], [9.404, 0.459, 23.204], [0.372, 0.46, 21.81], [1.486, 5.712, 22.1], [3.23, 7.429, 19.522], [5.298, 2.209, 23.63], [6.739, 9.21, 22.103], [8.236, 0.452, 19.455], [5.625, 7.459, 21.812], [9.401, 3.959, 23.207], [8.107, 9.212, 23.578], [8.533, 7.362, 19.559], [2.899, 3.96, 21.619], [0.048, 5.71, 23.628], [2.284, 5.821, 16.225], [3.938, 8.34, 13.941], [4.446, 0.482, 14.607], [1.503, 3.866, 17.916], [4.862, 5.52, 14.31], [4.248, 0.338, 12.535], [1.51, 7.982, 14.705], [4.48, 6.839, 12.441], [0.696, 5.948, 14.216], [4.642, 7.306, 17.882], [2.357, 8.496, 13.54], [3.523, 3.985, 15.482], [7.078, 1.286, 14.646], [1.44, 3.861, 14.704], [10.021, 5.837, 16.137], [8.593, 0.501, 15.957], [3.316, 7.769, 15.967], [4.127, 3.543, 10.945], [2.188, 9.138, 12.199]]}, "structure_after_r2SCAN": {"cell_angstrom": [10.5, 10.5, 29.0], "elements": "O O O O O O O O O Si O O Si Si O Si Si Si O O O O O O O Si O O O O O Si O O O O O O O O O O Si Si Si O Si O O O Si O O O Si Si O O Si Si Si O Si O Si Si O O Si O Si Si O Hf O O O O O O O Hf Hf O O O Hf Hf O Hf O O O Hf Hf O Hf O O O Hf O O O O O O Hf O O O O Hf O O Hf O Hf Hf O O O O Hf O Hf O O O O O Hf O Hf Hf O Hf Hf O Hf O Hf O O O O Gd O O O O Gd Gd O Be Gd O O O Gd Gd Be O", "tags": "1001000100101011101011011101100011011110001100100000001011101111101100002221211212211121211222111111121212112122211111221221121112222212212221221111111111111111111", "positions_angstrom": [[1.243, 2.214, 10.346], [7.977, 2.748, 6.997], [0.426, 9.484, 7.579], [0.815, 1.794, 13.047], [2.584, 2.646, 5.869], [4.185, 0.449, 6.33], [9.515, 9.741, 5.392], [2.563, 6.14, 12.524], [2.039, 4.202, 7.896], [7.746, 1.691, 8.192], [2.874, 0.19, 10.166], [6.371, 1.012, 7.736], [2.595, 1.647, 9.552], [0.568, 9.525, 5.953], [7.275, 4.068, 14.282], [5.432, 5.46, 9.64], [2.114, 4.895, 11.573], [9.56, 9.828, 8.367], [6.905, 9.441, 10.074], [1.297, 8.131, 5.455], [8.425, 6.003, 10.422], [3.869, 2.615, 9.696], [8.597, 4.931, 5.755], [8.295, 8.208, 11.904], [7.523, 2.128, 9.73], [0.479, 2.682, 11.698], [0.085, 3.268, 6.367], [3.066, 3.658, 11.884], [5.853, 7.053, 9.857], [8.351, 9.051, 7.611], [9.152, 0.88, 8.197], [5.559, 10.349, 6.988], [5.123, 2.635, 14.279], [9.452, 6.209, 13.085], [2.138, 6.81, 7.631], [9.391, 2.655, 11.471], [9.553, 9.373, 9.908], [6.862, 2.533, 12.215], [0.666, 4.296, 12.03], [9.245, 4.48, 8.339], [2.243, 1.184, 8.022], [7.773, 6.522, 7.706], [8.379, 6.587, 11.983], [3.422, 9.98, 11.478], [9.147, 3.828, 6.831], [1.614, 5.299, 5.573], [6.666, 2.624, 13.829], [8.038, 7.598, 5.37], [1.598, 0.23, 5.62], [6.657, 4.666, 8.966], [1.607, 3.85, 6.377], [4.051, 5.562, 8.889], [10.165, 6.702, 6.735], [6.602, 9.758, 5.849], [7.997, 1.912, 11.254], [1.216, 6.734, 6.296], [2.794, 1.58, 15.029], [6.893, 6.226, 12.728], [5.574, 8.67, 9.641], [2.69, 1.112, 6.452], [6.608, 5.534, 14.226], [1.824, 5.577, 10.114], [8.281, 9.456, 10.918], [4.416, 8.759, 10.805], [1.374, 2.208, 14.526], [8.066, 5.465, 8.887], [5.091, 4.82, 11.068], [8.268, 0.364, 11.688], [8.619, 6.443, 6.334], [5.19, 9.317, 8.22], [2.451, 5.576, 8.644], [8.099, 9.102, 6.0], [6.056, 3.91, 21.566], [4.587, 7.411, 22.954], [3.291, 2.164, 23.329], [4.639, 4.34, 17.43], [5.733, 9.161, 23.379], [7.426, 5.74, 19.769], [0.299, 1.818, 15.729], [8.586, 3.912, 21.376], [9.887, 2.435, 18.748], [7.173, 5.661, 21.857], [1.922, 2.164, 21.854], [2.058, 2.102, 19.692], [9.927, 5.519, 19.009], [2.326, 7.688, 17.737], [1.924, 9.163, 21.852], [1.167, 5.844, 17.56], [0.484, 2.161, 23.38], [0.924, 9.201, 18.288], [7.159, 6.402, 15.448], [3.292, 9.166, 23.326], [3.29, 5.667, 23.328], [4.586, 0.411, 22.956], [8.612, 3.897, 19.236], [5.142, 9.544, 16.267], [3.519, 3.887, 19.14], [2.248, 0.306, 17.783], [10.175, 0.225, 17.724], [7.536, 4.237, 17.661], [6.203, 9.08, 17.86], [3.336, 7.413, 21.369], [2.226, 9.127, 19.816], [5.731, 5.66, 23.379], [4.545, 2.163, 19.081], [8.541, 5.664, 23.333], [7.59, 2.101, 19.786], [3.542, 0.536, 19.342], [0.806, 3.913, 21.567], [7.549, 0.104, 17.55], [0.807, 7.413, 21.566], [0.485, 9.162, 23.379], [9.837, 7.412, 22.959], [9.032, 8.882, 15.315], [9.967, 9.137, 19.67], [6.127, 5.55, 18.107], [10.273, 7.619, 17.683], [8.88, 7.168, 16.097], [4.585, 3.91, 22.957], [8.587, 0.412, 21.375], [7.418, 9.181, 19.712], [8.543, 2.164, 23.334], [8.588, 7.411, 21.375], [1.004, 1.954, 17.761], [2.216, 5.767, 19.506], [7.174, 2.163, 21.859], [7.637, 7.434, 17.742], [4.696, 9.353, 19.161], [4.734, 5.572, 19.616], [3.336, 0.413, 21.37], [6.058, 0.413, 21.567], [9.839, 0.411, 22.958], [0.808, 0.412, 21.563], [1.922, 5.664, 21.853], [3.632, 7.374, 19.304], [5.733, 2.161, 23.384], [7.174, 9.162, 21.856], [8.644, 0.411, 19.231], [6.06, 7.411, 21.566], [9.836, 3.912, 22.961], [8.542, 9.165, 23.332], [8.933, 7.346, 19.343], [3.334, 3.913, 21.372], [0.484, 5.663, 23.382], [2.499, 5.76, 16.039], [4.122, 8.458, 13.782], [4.665, 0.405, 14.466], [1.924, 3.781, 17.676], [4.969, 5.642, 14.343], [4.38, 0.394, 12.37], [1.755, 7.95, 14.683], [4.636, 6.892, 12.295], [0.886, 5.917, 14.114], [5.045, 7.266, 17.724], [2.49, 8.566, 13.522], [3.676, 3.908, 15.423], [7.25, 1.292, 14.533], [1.61, 3.801, 14.563], [10.266, 5.722, 16.046], [8.873, 0.444, 15.735], [3.72, 7.604, 15.776], [4.196, 3.466, 10.91], [2.217, 9.239, 12.228]]}, "run_times": ["melt and quench of 2 cells with the learned potential PET-MAD, 64 runs (163 atoms): 2,070 to 7,181 s each on 4 vCPUs (AMD EPYC, Intel Xeon).", "r²SCAN relaxation in VASP, 127 runs (163 atoms): 736 to 7,932 s each on 16 vCPUs (AMD EPYC, Intel Xeon).", "HSE06 single point in VASP, 4 runs (163 atoms): 1,262 to 3,246 s each on 16 vCPUs (AMD EPYC)."]}